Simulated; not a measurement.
{"formula": "RaCuScSe3", "space_group": "Cmcm", "property": "relaxed structure and formation energy", "method": {"name": "r²SCAN+rVV10", "program": "dft", "known_error": "On compounds with a large volume per atom in our tests, it missed measured formation enthalpies by 0.06 eV per atom and volumes by 1.7% on average."}, "notes": ["A learned potential took the relaxation's first steps, and DFT finished it. No distortion of lower symmetry was looked for, except any that an order of spins or orbitals brings, so the crystal may be unstable against one.", "The values with spin–orbit coupling rest on a further run, with no atom moved. All the others leave it out.", "The hull is built from a list of measured and predicted phases of these elements, in the same method. Most of those were relaxed by a learned potential and then loosely by DFT, which in a few left the potential's cell as it was.", "In our tests the cohesive energies of 22 transition metals missed by 0.4 eV per atom on average, and a compound carries its elements' errors in proportion.", "A label such as Se1 counts that element's sites, in the structure's order.", "The formation energy is relative to bcc Ra, fcc Cu, hcp Sc (ferromagnetic in r²SCAN+rVV10, unlike the real metal; the moments lower that metal by about 40 meV per Sc atom) and trigonal Se.", "Our list of phases has no other structure of this formula, so none was compared.", "Nearly all the compounds of Ra from which the hull is built are copies of like elements' compounds, so a missing competing phase is likelier than usual.", "Radium has no stable isotope, so this crystal is radioactive.", "r²SCAN+rVV10 puts Cu's and Ag's filled d levels too high, so such a compound's gap is typically 0.6 to 1.1 eV too narrow, and can close."], "values": {"formation_energy_eV_per_atom": -1.707, "energy_above_hull_meV_per_atom": 0, "cohesive_energy_eV_per_atom": 4.73, "band_gap_eV": 0.87, "gap_is_direct": false, "least_direct_gap_eV": 1.07, "density_g_per_cm3": 6.43, "volume_Å3_per_atom": 24.59, "magnetic_order": "none", "formation_energy_with_spin_orbit_eV_per_atom": -1.705, "band_gap_with_spin_orbit_eV": 0.82, "least_direct_gap_with_spin_orbit_eV": 1.05, "dimensions_of_bonding": 3, "is_polar": false, "nearest_neighbours_Å": {"Cu–Se": 2.42, "Sc–Se": 2.7, "Ra–Se": 3.32}, "neighbours": {"Ra": "8 Se (2 at 3.32, 4 at 3.40 and 2 at 3.51 Å)", "Cu": "4 Se (2 at 2.42 and 2 at 2.45 Å) and 4 Sc at 3.31 Å [CuSe₄ tetrahedron, angles 107 to 115°]", "Sc": "6 Se (2 at 2.70 and 4 at 2.76 Å) and 4 Cu at 3.31 Å [ScSe₆ octahedron, angles 85 to 95°]", "Se1": "2 Cu at 2.45 Å (113° apart), 2 Sc at 2.70 Å and 2 Ra at 3.32 Å", "Se2": "1 Cu at 2.42 Å, 2 Sc at 2.76 Å and 3 Ra (2 at 3.40 and 1 at 3.51 Å)"}, "shortest_distances_of_other_pairs_Å": {"Ra–Cu": 3.71}, "lowest_mixture_of_other_formulas": [{"formula": "RaSc2Se4", "space_group": "Pnma", "share_of_atoms": 0.583, "formation_energy_eV_per_atom": -2.096, "structure_is_by_analogy": true}, {"formula": "RaCu3Se3", "space_group": "Pm-3n", "share_of_atoms": 0.292, "formation_energy_eV_per_atom": -0.807, "structure_is_by_analogy": true}, {"formula": "RaSe", "space_group": "Fm-3m", "share_of_atoms": 0.083, "formation_energy_eV_per_atom": -2.251, "structure_is_by_analogy": true}, {"formula": "Cu", "share_of_atoms": 0.042}], "energy_above_that_mixture_meV_per_atom": -62}, "structure": {"cell": {"a": 4.071, "b": 14.146, "c": 10.25}, "sites": [["Ra", "4c", 0, 0.2539, 0.25], ["Cu", "4c", 0, 0.5349, 0.25], ["Sc", "4a", 0, 0, 0], ["Se", "4c", 0, 0.9389, 0.25], ["Se", "8f", 0, 0.373, 0.5508]], "relaxed_in": "r²SCAN+rVV10", "before_relaxation": {"source": "a guess, made by putting other elements into another crystal's structure, with its cell estimated from like compounds, by learned potentials and a fit to DFT's volumes", "space_group": "Cmcm", "cell": {"a": 4.124, "b": 14.248, "c": 10.358}, "sites": [["Ra", "4c", 0, 0.2532, 0.25], ["Cu", "4c", 0, 0.5356, 0.25], ["Sc", "4a", 0, 0, 0], ["Se", "4c", 0, 0.9427, 0.25], ["Se", "8f", 0, 0.3745, 0.5505]]}}, "notes_on_the_results": {"notes": ["Through its 8 Se, Ra shares faces with 2 Ra, edges with 4 Ra, 3 Cu and 6 Sc, and corners with 4 Cu and 4 Sc. Through its 4 Se, Cu shares edges with 3 Ra and 4 Sc, and corners with 4 Ra and 2 Cu (Cu–Se–Cu 113°). Through its 6 Se, Sc shares edges with 6 Ra, 4 Cu and 2 Sc, and corners with 4 Ra and 2 Sc (Sc–Se–Sc 143°).", "The relaxed crystal is itself among the listed phases, one built by analogy with a form of BaCuScSe₃.", "No moments survive from a start with parallel spins.", "The band gap is indirect, from Γ to the zone-boundary point k = (0, 1, 0). The least direct gap lies at the zone-boundary point k = (0, 1, 0). Here k is in the reciprocal axes of the conventional cell."]}, "run_times": {"relaxation_and_ground_state": ["The learned potential PET-MAD, first guess at the structure, which DFT may not use (12 atoms): 14 s on 4 vCPUs (AMD EPYC).", "r²SCAN+rVV10 single point, 3 runs (12 atoms): from 42 s (40 k-points) to 66 s (48 k-points, spin-polarised) on 4 vCPUs (Intel Xeon), summing to 2.9 min.", "r²SCAN+rVV10 single point (12 atoms, 192 k-points): 29 s on 16 vCPUs (Intel Xeon).", "r²SCAN+rVV10 relaxation (12 atoms, 81 k-points, 6 steps): 1.8 min on 16 vCPUs (Intel Xeon).", "r²SCAN+rVV10 single point with band energies (12 atoms, 96 k-points, bands at 99 k-points): 31 s on 16 vCPUs (Intel Xeon).", "r²SCAN+rVV10 single point with band energies (12 atoms, 96 k-points, bands at 8 k-points): 64 s on 4 vCPUs (Intel Xeon).", "r²SCAN+rVV10+SOC single point with band energies (12 atoms, 40 k-points, bands at 11 k-points): 1.9 min on 16 vCPUs (Intel Xeon).", "Together these used 92 vCPU-minutes."]}}